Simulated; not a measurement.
{"formula": "Ti4WC4N", "space_group": "R-3m", "property": "optical response and colour of a metal", "method": {"name": "r²SCAN", "program": "dft", "known_error": "In our tests on 21 metals, its reflectance near 633 nm missed the measured one by 4 percentage points in the median, but by 19 to 28 in copper, TiN and AuAl₂, and in an earlier test by 38 in VN."}, "notes": ["The spectrum is that of independent particles, without local fields or spin–orbit coupling. The free electrons' damping isn't calculated, but taken as 0.1 eV. The transitions between bands are smeared by 0.1 eV, and their lifetimes, which would smooth peaks and dips, are left out.", "A reflectance is a flat surface's at normal incidence, and the colour is that of its mirror reflection in daylight. They and ε are means over polarisations. The film is free-standing and has that mean ε, and the sunlight is AM1.5G. The sphere is far smaller than the wavelength, and a value for a range is a mean over photon energy. The dip is the lowest clear local minimum from 390 to 750 nm, and its place is only rough.", "The lowest plasmon is taken as the first energy at which ε₁ rises through zero with an ε₂ under 2, or under 5 if that zero is sharp. The strongest peak of energy loss can lie far higher. Over 8 eV ε₁ often grazes zero, so the plasmon can be many eV wide, and another zero could have counted. Its energy hasn't been tested against measurement."], "structure": {"cell": {"a": 3.046, "c": 37.425}, "sites": [["Ti", "6c", 0, 0, 0.2], ["Ti", "6c", 0, 0, 0.4007], ["W", "3a", 0, 0, 0], ["C", "6c", 0, 0, 0.1009], ["C", "6c", 0, 0, 0.2997], ["N", "3b", 0, 0, 0.5]], "relaxed_in": "r²SCAN", "starting_structure": "a calculated one, made by putting other elements into a structure from the Materials Project or the Crystallography Open Database and relaxing it with the learned potential PET-OMat"}, "values": {"unscreened_plasma_energy_of_free_electrons_eV": 4.85, "least_unscreened_plasma_energy_over_polarisations_eV": 4.75, "polarisation_of_plasmon_and_onset": "none, as they are those of the mean ε", "lowest_plasmon_eV": 23.68, "interband_onset_eV": null, "reflectance_percent": {"450 nm": 39, "550 nm": 34, "633 nm": 35, "650 nm": 36}, "permittivity_at_633_nm": {"ε1": 2.6, "ε2": 8.8}, "dip_in_reflectance": {"wavelength_nm": 560, "reflectance_percent": 33}, "interband_ε2": {"0.5 eV": 74, "0.75 eV": 39, "1 eV": 23, "1.25 eV": 14, "1.5 eV": 9.9, "2 eV": 8.4, "3 eV": 13, "5 eV": 11}, "colour_CIELAB": {"L*": 65, "a*": 3, "b*": -5, "C*": 6}, "sunlight_absorbed_by_an_opaque_piece_percent": 46, "daylight_through_a_10_nm_film_percent": 43, "width_of_hyperbolic_range_eV": 0.0, "absorption_of_a_small_sphere_in_water_um2_per_um3": {"400 to 700 nm": 13, "700 to 1350 nm": 9.7}, "mean_interband_ε2_from_800_to_2500_nm": 29}, "ground_state": {"method": "r²SCAN", "program": "dft", "energy_above_hull_meV_per_atom": 51, "magnetic_order": "none"}, "notes_on_the_results": {"notes": ["The free electrons' plasma energy is 4.85 eV (4.9 across c and 4.7 along c). The mean ε₁ first rises through zero at 1.78 eV, but with an ε₂ of 9.3 that is too damped to count as a plasmon. The lowest zero that is sharp, or has little loss, is the plasmon at 23.68 eV.", "Up to 8 eV, the mean ε₂ of the transitions between bands has a local peak of 21 at 3.5 eV. It is already over 1 at 0.3 eV, the lowest energy that is looked at, so no onset is given. A clear window, in which it stays under 1 just above the plasmon, is looked for only where the plasmon lies under 5 eV.", "At 633 nm, depending on the polarisation, it reflects 38% across c and 29% along c, a contrast of 8 points by the unrounded values.", "Between 0.5 and 5 eV, a small sphere of it in water absorbs with its most prominent peak at 1.68 eV, where its cross-section for each volume is 19 μm² per μm³ and ε is −1.7 + 7.3i. By 5 eV that cross-section has risen further, to 40. The sphere's plasmon needs ε₁ near −3.5 and a small ε₂.", "From 3.88 eV to 4.37 eV, ε₁ is negative for one polarisation and positive for another, and that is the widest of several such stretches. But to count as hyperbolic it has to be larger in size than ε₂ in both, and no such range is 0.05 eV wide. Within that stretch it comes nearest at 4.16 eV, where ε is −1.1 + 12i across c and 1.5 + 11i along c."]}, "run_times": {"this_property": ["r²SCAN single point with independent-particle optics (10 atoms, 675 k-points, 103 bands, k·p interpolation between the k-points): 64 s on 4 vCPUs (AMD EPYC)."]}}